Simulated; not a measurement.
{"series": "decomposition of an adsorbed fragment, as the crystal changes (reaction: BCl* → B* + Cl*; face: (001)-2×1; cover of the other sites: none; site: the two atoms of one dimer, bridged)", "what_changes": "the crystal", "about": "These values are gathered from the members' own records, and the series may have further members that aren't given here. A pair of members is compared in the methods that have both. The methods disagree on it if two put it in opposite orders, each by more than any stated margin, and it's otherwise too close to tell if one is within that margin. Signs are counted likewise. A percentage is null where the mean size is within the margin. Agreement between methods doesn't show that they're right.", "quantities": [{"quantity": "the barrier from the lowest earlier minimum on the surface to the saddle, in eV", "methods_and_checks": ["Plane-wave PAW DFT on slabs in the DFT code, with no zero-point terms. A learned potential proposed the structures, r²SCAN+rVV10 converged them, and any other method is a single point on those. This sort of step missed our check against measurements. Against a barrier that we estimated from the measured lifetime of SiH₃ on Si(001) and an assumed prefactor, with zero-point terms added and the lowest of our mechanisms, r²SCAN+rVV10 was 0.34 eV too low (36% of its size). On the same structures the error was 0.34 eV (37%) in HSE06-D3(BJ), 0.53 eV (56%) in rev-vdW-DF2, 0.40 eV (43%) in RPBE. RPBE has no dispersion term, so can put a state that dispersion binds, as it does a large adsorbed molecule, far too high. The methods' agreement is therefore also counted without it."], "members": [{"member": "Ge, bridging the two atoms of one dimer (Ge and Ge)", "r²SCAN+rVV10": 1.27, "HSE06-D3(BJ)": 1.23, "rev-vdW-DF2": 1.08, "RPBE": 1.19}, {"member": "Si, bridging the two atoms of one dimer (Si and Si)", "note": "Its own record lists a doubt.", "r²SCAN+rVV10": 1.17, "HSE06-D3(BJ)": 1.22, "rev-vdW-DF2": 1.07, "RPBE": 1.21}], "agreement": {"margin": 0.03, "all methods but RPBE": {"on_each_member's_sign": {"agree": 2, "disagree": 0}, "on_each_pair's_order": {"agree": 0, "disagree": 0, "too_close_to_tell": 1}}, "all methods": {"on_each_member's_sign": {"agree": 2, "disagree": 0}, "on_each_pair's_order": {"agree": 0, "disagree": 0, "too_close_to_tell": 1}}, "HSE06-D3(BJ) against r²SCAN+rVV10": {"on_each_member's_sign": {"agree": 2, "disagree": 0}, "on_each_pair's_order": {"agree": 0, "disagree": 0, "too_close_to_tell": 1}, "mean_difference": 0.005, "mean_absolute_difference_as_percent_of_the_mean_size": 3.7, "mean_absolute_difference_in_changes_between_members_as_percent_of_their_mean_size": 90.0}, "rev-vdW-DF2 against r²SCAN+rVV10": {"on_each_member's_sign": {"agree": 2, "disagree": 0}, "on_each_pair's_order": {"agree": 0, "disagree": 0, "too_close_to_tell": 1}, "mean_difference": -0.145, "mean_absolute_difference_as_percent_of_the_mean_size": 11.9, "mean_absolute_difference_in_changes_between_members_as_percent_of_their_mean_size": 90.0}, "RPBE against r²SCAN+rVV10": {"on_each_member's_sign": {"agree": 2, "disagree": 0}, "on_each_pair's_order": {"agree": 0, "disagree": 0, "too_close_to_tell": 1}, "mean_difference": -0.02, "mean_absolute_difference_as_percent_of_the_mean_size": 4.9, "mean_absolute_difference_in_changes_between_members_as_percent_of_their_mean_size": 120.0}}}, {"quantity": "the largest rise on the whole way from the reactants to the products, any desorption included, in eV", "methods_and_checks": ["Plane-wave PAW DFT on slabs in the DFT code, with no zero-point terms. A learned potential proposed the structures, r²SCAN+rVV10 converged them, and any other method is a single point on those. This sort of step missed our check against measurements. Against a barrier that we estimated from the measured lifetime of SiH₃ on Si(001) and an assumed prefactor, with zero-point terms added and the lowest of our mechanisms, r²SCAN+rVV10 was 0.34 eV too low (36% of its size). On the same structures the error was 0.34 eV (37%) in HSE06-D3(BJ), 0.53 eV (56%) in rev-vdW-DF2, 0.40 eV (43%) in RPBE. RPBE has no dispersion term, so can put a state that dispersion binds, as it does a large adsorbed molecule, far too high. The methods' agreement is therefore also counted without it."], "members": [{"member": "Ge, bridging the two atoms of one dimer (Ge and Ge)", "r²SCAN+rVV10": 1.27, "HSE06-D3(BJ)": 1.23, "rev-vdW-DF2": 1.08, "RPBE": 1.19}, {"member": "Si, bridging the two atoms of one dimer (Si and Si)", "note": "Its own record lists a doubt.", "r²SCAN+rVV10": 1.17, "HSE06-D3(BJ)": 1.22, "rev-vdW-DF2": 1.07, "RPBE": 1.21}], "agreement": {"margin": 0.03, "all methods but RPBE": {"on_each_member's_sign": {"agree": 2, "disagree": 0}, "on_each_pair's_order": {"agree": 0, "disagree": 0, "too_close_to_tell": 1}}, "all methods": {"on_each_member's_sign": {"agree": 2, "disagree": 0}, "on_each_pair's_order": {"agree": 0, "disagree": 0, "too_close_to_tell": 1}}, "HSE06-D3(BJ) against r²SCAN+rVV10": {"on_each_member's_sign": {"agree": 2, "disagree": 0}, "on_each_pair's_order": {"agree": 0, "disagree": 0, "too_close_to_tell": 1}, "mean_difference": 0.005, "mean_absolute_difference_as_percent_of_the_mean_size": 3.7, "mean_absolute_difference_in_changes_between_members_as_percent_of_their_mean_size": 90.0}, "rev-vdW-DF2 against r²SCAN+rVV10": {"on_each_member's_sign": {"agree": 2, "disagree": 0}, "on_each_pair's_order": {"agree": 0, "disagree": 0, "too_close_to_tell": 1}, "mean_difference": -0.145, "mean_absolute_difference_as_percent_of_the_mean_size": 11.9, "mean_absolute_difference_in_changes_between_members_as_percent_of_their_mean_size": 90.0}, "RPBE against r²SCAN+rVV10": {"on_each_member's_sign": {"agree": 2, "disagree": 0}, "on_each_pair's_order": {"agree": 0, "disagree": 0, "too_close_to_tell": 1}, "mean_difference": -0.02, "mean_absolute_difference_as_percent_of_the_mean_size": 4.9, "mean_absolute_difference_in_changes_between_members_as_percent_of_their_mean_size": 120.0}}}, {"quantity": "the reaction energy, in eV"}]}